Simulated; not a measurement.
{"property": "capture of carriers at a defect's level", "host": "wurtzite AlN", "formula": "AlN", "space_group": "P6_3mc", "defect": "Y on a site of Al next to an interstitial N", "symbol": "Y_Al–N_i", "level": "(+2/+1)", "method": "Every value is calculated by DFT, and not measured, in our plane-wave PAW DFT code. Each is under its method's name: the screened hybrid HSE06; DD-r²SCAN, which is r²SCAN with a share of 1/ε∞ = 0.236 of unscreened exact exchange; the middle-range hybrid HISS; or plain r²SCAN, whose gap is too narrow. The cell has 160 sites, on r²SCAN's lattice, with one mean-value k-point and smooth cutoffs centred on 480 eV (HSE06 and HISS) and 510 eV (DD-r²SCAN and r²SCAN). Each charge's start came from a search of many sites, shapes and spins in r²SCAN and HSE06, on an earlier build. HSE06 relaxed those starts. To find two states that a downhill path joins, one charge's structure is then given the other charge and relaxed. Each method relaxed both states at those spins, and followed each along the line through the minima, with closed shells kept unpolarised. Lower electronic states were searched for at both minima's structures, and not at the other points. The points take a looser SCF tolerance than the default, which moved a test's energy by under 0.2 meV. Where the carrier leaves its orbital on the defect, the difference of the two curves is extended as a straight line. Levels have Kumagai and Oba's correction (Phys. Rev. B 89, 195205), and count from that method's own band edges. The ions beyond the cell are added, as a second vibration that a point charge displaces, to the relaxation energies, Huang–Rhys factors, light, barriers and cross-sections. Cross-sections follow Alkauskas, Yan and Van de Walle (Phys. Rev. B 90, 075202), on each method's anharmonic curves. All take HSE06's electron–phonon coupling with the bands within 26 meV of the edge, uncorrected for the cell's charge, and a point charge's Sommerfeld factor at HSE06's harmonic mean mass. That analysis is by our own code. There is no spin–orbit coupling, dispersion term, vibrational entropy or narrowing of the gap by vibrations.", "lab_check": {"result": "This kind missed most of the marks that were set before it was compared with measurements. Only its levels passed. The figures are HSE06's, mostly for Si, Ge and GaN, and no gate oxide or silicon nitride was checked.", "levels": "Passed in HSE06 and DD-r²SCAN, and missed in the other two. 55 of 57 were found, and missed by 0.13 eV on average (10% of the gap), and by up to 0.67. DD-r²SCAN's missed by 0.13, HISS's by 0.18 and r²SCAN's by 0.28. Differences within a host missed by 0.14 eV, which is 90% of their mean size, though those over 0.2 eV had the right sign in 93% of pairs. The only three in oxides (Ga₂O₃ and ZnO) were all about 0.4 eV too shallow (34 to 71% of their depth). HSE06's gaps of GaN and AlN are 8% too narrow, and the other hybrids' 5 to 16% too wide. Oxides' gaps may be further off.", "relaxation_energies": "Missed. 20 were too large by 0.17 eV on average (53% of the measured mean), as an offset and not a factor, and the other hybrids' were larger still. In GaN about 0.07 eV of that comes from how the measured ones are defined. Changes within a host were good to 28%, and those over 0.1 eV had the right sign in 96% of pairs. Ten phonon energies were 37% too low, largely as they leave out the ions beyond the cell.", "light": "Missed. All 16 energies were too low, by 0.45 eV on average (17%; DD-r²SCAN's missed by 12% and HISS's by 11%) and by up to 1.3 in ZnO, though changes over 0.2 eV within a host all had the right sign. Ten widths in GaN were within 11% on average, but their order was unreliable.", "cross_sections": "Missed badly. 30 of 44 got a value. The 16 that release under three times their relaxation energy were off by a median factor of 10, and by up to 10⁵. The other 14 were off by a median factor of about 6,000, and by up to 10¹⁰ or more, nearly all too low, as were all 7 at attractive centres.", "barriers": "Missed. The cross-sections' own had a value for only 11, which missed by 0.02 eV on average, or as much as their size. Of the 16 classical barriers on the curves, 8 were under 0.1 eV, and the rest were 0.12 to 2.3 eV. So a high barrier or a small cross-section here doesn't show that the real capture is slow."}, "known_error": "A random sample, of 69 levels of 25 defects, was repeated in HSE06 in a cell about twice as large, at one k-point. In gaps over 2 eV the levels moved by 0.3% of the gap on average, the relaxation energies by 1.5% of their mean and the barriers by 5% of theirs. In narrower gaps those were 1.3%, 7% and 27%, the last mostly in a few cases. Cross-sections typically moved under twofold, but at worst by over 10⁵ (in Ge). By the later, fuller set of those repeats, about one in nine distances between the minima, and one in seven Huang–Rhys factors, moved by 10% or more. Searching 26 crossings in all coordinates changed their barriers by about 20% of their mean, and lowered 5 by over 0.1 eV. In a small cell, VASP's HSE06 repeated 172 sums of the two relaxation energies to 0.3% of their mean in the wider gaps, and to 0.5% in the narrower. In one more it ended in another electronic state, and was 55% higher. A barrier that rests on an extended curve is rough. Searching 61 defects again, with three times the random moves, found a lower state at 7 of their 183 stable charges (4%).", "definitions": "Q is the mass-weighted distance along the straight line from the higher charge's minimum (x = 0) to the lower's (x = 1). A charge's relaxation energy is its energy at the other's structure above its own minimum. Its phonon energy is from the cell's curvature along Q about that minimum, and its Huang–Rhys factor counts the phonons in its relaxation. A barrier on the curves is the least classical energy at which the two states meet, with the carrier at its band's edge. Tunnelling or a crossing off the line can make a real activation energy far lower, and a repulsive centre's field adds to it. Marcus's is (released − λ)²/4λ, for the mean relaxation energy λ, where the two are within twofold. A capture is inverted if it releases more than the final charge's relaxation energy. Light's energies are vertical ones, between the level and that band's edge. They're given where they lie in the gap and both charges keep the carrier on the defect, and don't show that it glows. A width is at half height, for a Gaussian. It takes one vibration along the line for all those in the cell, and so is narrower than they would give wherever soft and stiff ones both take part. A cross-section is for direct capture by many phonons alone, into one final structure, and is the coefficient over √(3kT/m), with the density-of-states mass. It leaves out capture through excited or hydrogen-like states, other vibrations, Auger capture and light, so a real one can be far larger. The carrier is taken to be in its band, though many oxides trap holes by themselves. A host's atom between the sites, with an empty site beside it, has sometimes just swung aside by about 1 Å, with its bonds whole. A small v is a vacancy.", "notes_with_values_in_HSE06_unless_they_name_another_method": ["Some of these results are doubtful; see the notes after them."], "band_gap_eV": {"HSE06": 5.59, "DD-r²SCAN": 6.65, "HISS": 6.62, "r²SCAN": 4.91}, "level_above_valence_band_eV": {"HSE06": 0.72, "DD-r²SCAN": 1.03, "HISS": 0.92, "r²SCAN": 0.28}, "distance_between_the_minima_u½Å": {"HSE06": 1.98, "DD-r²SCAN": 1.94, "HISS": 1.91, "r²SCAN": 1.99}, "longest_move_of_an_atom_Å": {"HSE06": 0.28, "DD-r²SCAN": 0.27, "HISS": 0.26, "r²SCAN": 0.28}, "part_of_each_relaxation_energy_from_ions_beyond_the_cell_eV": 0.2, "states": [{"charge": 2, "net_spin_μB": 1, "structure_in_HSE06": "One Y lies on a 4-fold site of Al, with 6 N at 2.11 to 3.09 Å. One N lies 0.88 Å from a 4-fold site of N, with 1 N at 1.18 Å, 1 Al at 1.88 Å and 1 Y at 2.35 Å. Those two atoms are 2.35 Å apart. Of the host's other atoms, these have drawn together: N–Al from 3.08 to 2.14 Å. Of the host's other atoms, these have drawn apart: Al–N from 1.90 to 2.97 Å.", "relaxation_energy_eV": {"HSE06": 0.98, "DD-r²SCAN": 1.03, "HISS": 1.15, "r²SCAN": 0.78}, "phonon_energy_meV": {"HSE06": 42, "DD-r²SCAN": 44, "HISS": 47, "r²SCAN": 38}, "Huang_Rhys_factor": {"HSE06": 20.0, "DD-r²SCAN": 21.0, "HISS": 22.0, "r²SCAN": 17.0}}, {"charge": 1, "net_spin_μB": 2, "structure_in_HSE06": "One Y lies on a 4-fold site of Al, with 6 N at 2.13 to 3.11 Å. One N lies 0.72 Å from a 4-fold site of N, with 1 N at 1.25 Å, 1 Al at 1.82 Å and 1 Y at 2.26 Å. Those two atoms are 2.26 Å apart. Of the host's other atoms, these have drawn apart: Al–N from 1.90 to 3.03 Å.", "relaxation_energy_eV": {"HSE06": 1.1, "DD-r²SCAN": 1.16, "HISS": 1.25, "r²SCAN": 0.95}, "phonon_energy_meV": {"HSE06": 45, "DD-r²SCAN": 48, "HISS": 52, "r²SCAN": 41}, "Huang_Rhys_factor": {"HSE06": 22.0, "DD-r²SCAN": 22.0, "HISS": 22.0, "r²SCAN": 20.0}}], "electron_capture": {"reaction": "Y_Al–N_i(+2) + e⁻ → Y_Al–N_i(+1)", "centre": "attractive", "energy_released_eV": {"HSE06": 4.87, "DD-r²SCAN": 5.62, "HISS": 5.7, "r²SCAN": 4.63}, "barrier_on_the_curves_eV": {"HSE06": "over 2.5", "DD-r²SCAN": "over 2.5", "HISS": "over 2.5", "r²SCAN": "over 2.5"}, "Marcus's_barrier_eV": {"HSE06": "over 2.5", "DD-r²SCAN": "over 2.5", "HISS": "over 2.5", "r²SCAN": "over 2.5"}, "emitted_light_eV": {"HSE06": 3.77, "DD-r²SCAN": 4.46, "HISS": 4.45, "r²SCAN": 3.68}, "its_width_at_0_K_eV": {"HSE06": 0.57, "DD-r²SCAN": 0.6, "HISS": 0.62, "r²SCAN": 0.54}, "doubts_on_the_cross_section": "In HSE06 the capture releases over three times its relaxation energy, where one vibration gives far too little, and other routes usually take over. An attractive centre often captures much faster through its hydrogen-like states.", "direct_multiphonon_cross_section_at_300_K_cm²": {"HSE06": "under 1e-24", "DD-r²SCAN": "under 1e-24", "HISS": "under 1e-24", "r²SCAN": "under 1e-24"}, "in_HSE06": {"coupling_eV_per_u½Å": 0.013, "coupling_taken_at": "Y_Al–N_i(+1)", "Sommerfeld_factor_at_300_K": 22.0}}, "hole_capture": {"reaction": "Y_Al–N_i(+1) + h⁺ → Y_Al–N_i(+2)", "centre": "repulsive", "energy_released_eV": {"HSE06": 0.72, "DD-r²SCAN": 1.03, "HISS": 0.92, "r²SCAN": 0.28}, "barrier_on_the_curves_eV": {"HSE06": 0.02, "DD-r²SCAN": 0.0, "HISS": 0.01}, "Marcus's_barrier_eV": {"HSE06": 0.02, "DD-r²SCAN": 0.0, "HISS": 0.02, "r²SCAN": 0.1}, "absorbed_light_that_frees_the_carrier_eV": {"HSE06": 1.82, "DD-r²SCAN": 2.19, "HISS": 2.17, "r²SCAN": 1.22}, "direct_multiphonon_cross_section_at_300_K_cm²": {"HSE06": 1.9e-20, "DD-r²SCAN": 3.6e-20, "HISS": 2e-20, "r²SCAN": 1.1e-21}, "its_range_among_the_hybrids_in_decades": 0.3, "in_HSE06": {"coupling_eV_per_u½Å": 0.0018, "coupling_taken_at": "Y_Al–N_i(+2)", "Sommerfeld_factor_at_300_K": 0.0011, "coefficient_at_300_K_cm³_per_s": 1.8e-13, "cross_section_cm²": {"150 K": 2.5e-21, "450 K": 4.6e-20}, "its_activation_energy_near_300_K_eV": 0.06}}, "agreement_between_methods": {"the_level_lies": {"in the gap's lower half": "HSE06, DD-r²SCAN, HISS and r²SCAN"}, "the_lower_barrier_on_the_curves_is": {"the hole's": "HSE06, DD-r²SCAN, HISS and r²SCAN"}, "the_electron's_capture_is": {"inverted": "HSE06, DD-r²SCAN, HISS and r²SCAN"}, "the_hole's_capture_is": {"not inverted": "HSE06, DD-r²SCAN, HISS and r²SCAN"}, "range_of_λ_among_the_hybrids_as_percent_of_its_mean": 14}, "atoms_in_HSE06": {"orbital_that_takes_the_carrier": "By Löwdin's projections at x = 0.5 and one k-point, which can make like atoms differ, it has 34% on N1 (mostly p), 30% on N2 (mostly p), 8% on Y1 (mostly d) and 7% on N6 (mostly p), and 1% on the half of the atoms that is furthest from the defect.", "bonds_and_near_distances_that_change_most_Å_from_+2_to_+1": ["N7–Al1 2.144 → 2.348", "Al2–N2 2.006 → 1.897", "Y1–N2 2.420 → 2.312", "N1–Y1 2.350 → 2.262", "Al4–Al1 2.623 → 2.711", "Al3–Al1 2.612 → 2.697"], "columns": "atom | place at x = 0, in Å from the defect's middle | move to x = 1, in Å | moments at x = 0 and 1, in μB | Bader charges likewise", "nearest_atoms": ["Y1 | 0.75 -0.59 0.69 | 0.04 -0.03 0.00 | 0.03 0.11 | 2.00 2.00", "N1 | -0.75 0.59 -0.69 | -0.07 -0.24 0.11 | 0.46 0.87 | -0.47 -0.72", "N2 | -1.32 0.62 0.35 | 0.12 -0.07 0.24 | 0.28 0.54 | -0.76 -1.06", "Al1 | -0.77 0.28 -2.54 | -0.01 0.03 0.15 | 0.03 0.05 | 2.50 2.50", "N3 | 2.50 0.41 0.05 | 0.03 0.02 -0.01 | 0.00 0.01 | -2.31 -2.33", "N4 | 0.78 -2.61 0.04 | -0.01 -0.04 -0.01 | 0.00 0.01 | -2.32 -2.34", "N5 | 0.76 -0.58 2.84 | 0.00 0.00 0.03 | 0.00 0.02 | -2.34 -2.35", "N6 | -0.80 2.17 -2.45 | 0.01 0.01 -0.02 | 0.00 0.05 | -2.34 -2.45", "Al2 | -0.82 2.48 0.93 | -0.02 -0.09 -0.01 | 0.03 0.05 | 2.47 2.48", "N7 | -0.77 0.30 -4.69 | 0.00 0.01 -0.06 | 0.00 0.00 | -2.51 -2.50", "Al3 | 0.88 -0.66 -4.33 | -0.03 0.02 0.01 | 0.00 0.00 | 2.48 2.48", "Al4 | -2.44 -0.65 -4.34 | 0.03 0.02 0.00 | 0.00 0.01 | 2.48 2.48"]}, "curves_in_HSE06": {"columns": "x | Q in u½Å | the cell's energy in eV above its own minimum, of Y_Al–N_i(+2) | of Y_Al–N_i(+1). Brackets mark a point that the curve leaves out, as one charge's electrons are changing their state there or before it, and a dash one that wasn't obtained.", "points": ["-1.72 | -3.40 | 2.608 | 5.851", "-1.28 | -2.53 | 1.412 | 4.161", "-0.85 | -1.68 | 0.606 | 2.809", "-0.41 | -0.82 | 0.142 | 1.712", "0.00 | 0.00 | 0.000 | 0.898", "0.25 | 0.50 | 0.052 | 0.519", "0.50 | 0.99 | 0.206 | 0.236", "0.75 | 1.49 | 0.455 | 0.060", "1.00 | 1.98 | 0.783 | 0.000", "1.38 | 2.74 | (1.361) | 0.144", "1.78 | 3.54 | – | 0.593", "2.21 | 4.39 | – | 1.373", "2.71 | 5.38 | – | 2.542"]}, "host_crystal": {"primitive_cell_Å": ["3.1071 0.0000 0.0000", "-1.5536 2.6908 0.0000", "0.0000 0.0000 4.9789"], "supercell_matrix": [[-4, 0, 0], [1, -2, 2], [2, 5, 0]], "nearest_image_Å": 12.4, "means_over_directions_in_r²SCAN": {"optical_permittivity": 4.24, "static_permittivity": 8.23, "mean_longitudinal_optical_phonon_meV": 113}, "masses_of_one_band_and_valley_in_HSE06": {"electron": {"density_of_states": 0.3, "harmonic_mean": 0.3}, "hole": {"density_of_states": 1.6, "harmonic_mean": 0.64}}}, "notes_on_the_results": {"notes_with_values_in_HSE06_unless_they_name_another_method": ["This Y_Al–N_i(+1) lies 0.07 eV above the lowest that was found at that charge, and so is metastable. The level between the two charges' lowest states is at 0.66 eV from the valence band's edge."]}, "run_times": ["HSE06 relaxation and search for lower electronic states in our DFT code, 4 runs (161 atoms): 19 to 33 s each on one H100.", "HSE06 in our DFT code: both charges' relaxations, the points of both curves, and the searches for lower electronic states (161 atoms): 141 s on one H100.", "HSE06 relaxation of the perfect supercell, and band edges in the primitive cell, in our DFT code (160 atoms): 16 s on one H200.", "HSE06 electron–phonon couplings with the band edges in our DFT code (161 atoms): 93 s on one H100.", "DD-r²SCAN in our DFT code: both charges' relaxations, the points of both curves, and the searches for lower electronic states (161 atoms): 202 s on one H100.", "DD-r²SCAN relaxation of the perfect supercell, and band edges in the primitive cell, in our DFT code (160 atoms): 17 s on one H200.", "HISS in our DFT code: both charges' relaxations, the points of both curves, and the searches for lower electronic states (161 atoms): 192 s on one H100.", "HISS relaxation of the perfect supercell, and band edges in the primitive cell, in our DFT code (160 atoms): 34 s on one H200.", "r²SCAN in our DFT code: both charges' relaxations, the points of both curves, and the searches for lower electronic states (161 atoms): 522 s on 32 vCPUs (Intel Xeon 6975P-C).", "r²SCAN relaxation of the perfect supercell, and band edges in the primitive cell, in our DFT code (160 atoms): 12 s on one H200."]}